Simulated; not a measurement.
{"formula": "NbS2", "space_group": "P6_3mc", "property": "band gap", "method": {"name": "HSE06, without phonons or spin–orbit coupling", "program": "dft", "known_error": "In our tests HSE06 left no gap in two magnets that are measured to have one of about 1 eV or more."}, "notes": ["The calculation keeps the crystal's symmetry, so it could miss a gap that needs orbitals or charges to order, or atoms to pair.", "Spin–orbit coupling, which is left out, can open a gap in a partly filled 4d or 5d shell.", "An atomic sphere holds only a third to three quarters of a 4d or 5d ion's spin.", "The remaining notes are on the crystal's structure and ground state.", "r²SCAN+rVV10 can give a metal moments that are too large, or that the real one lacks, and can choose the wrong order."], "caution": "The crystal's structure or ground state is in some doubt; see the notes after the results.", "values": {"band_gap_eV": 0.0, "sizes_of_the_largest_moments_within_atomic_spheres_μB": {"Nb": 0.5}}, "measured": ["Measured on NbS2 (2H, P63/mmc): band gap 0 eV (a metal, no gap).", "Measured on NbS2 (phase not stated): band gap 0 eV (a metal, no gap)."], "structure": {"cell": {"a": 3.344, "c": 24.356}, "sites": [["Nb", "2b", "1/3", "2/3", 0], ["Nb", "2b", "1/3", "2/3", 0.2485], ["S", "2a", 0, 0, 0.0638], ["S", "2a", 0, 0, 0.4358], ["S", "2b", "1/3", "2/3", 0.6846], ["S", "2b", "1/3", "2/3", 0.8126]], "relaxed_in": "r²SCAN+rVV10", "starting_structure": "a calculated one from the Alexandria database"}, "ground_state": {"method": "r²SCAN+rVV10", "program": "dft", "energy_above_hull_meV_per_atom": 0, "band_gap_eV": 0.0, "magnetic_order": "ferromagnetic", "kind_of_order_is_decided_in_this_method": false}, "notes_on_the_results": {"notes": ["It isn't counted as a half-metal in HSE06: the minority spin has a gap of 0.70 eV, but the Fermi level lies at or beyond its upper edge.", "The remaining notes are on the crystal's structure and ground state.", "The crystal's relaxation moved far from the starting structure.", "The crystal's relaxation began in space group C222_1 with 12 atoms in the primitive cell, and didn't keep that symmetry, though it ended within 0.03 Å of some that it had lacked.", "The magnetic order is undecided, since the lowest states are too close to rank with confidence."]}, "run_times": {"this_property": ["HSE06 single point with band energies, 2 runs (12 atoms, 64 k-points, bands at 13 k-points, spin-polarised): 2.4 to 3.0 min each on 16 vCPUs (AMD EPYC).", "PBEsol+U single point, 4 runs (12 atoms, 25 k-points, spin-polarised): 12 to 24 s each on 4 vCPUs (AMD EPYC), summing to 82 s.", "PBEsol+U search for the lowest filling of the orbitals (12 atoms, 25 k-points, spin-polarised, light settings): 77 s on 4 vCPUs (AMD EPYC).", "Together these used 96 vCPU-minutes."]}}